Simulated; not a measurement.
{"formula": "C21H17NO", "space_group": "P2_1", "property": "relaxed structure and formation energy", "method": {"name": "r²SCAN+rVV10", "program": "dft", "known_error": "On molecular and organic crystals with hydrogen in our tests, none with a Hubbard U, it put 14 formation energies 0.1 eV per atom below their measured enthalpies, and made volumes 5% too small, on average. Its competing phases and elements may have used any of our builds. Put on one zero, their energies agreed within 0.13 meV per atom in nine of ten, but about one magnetic run in fifty ended in another state."}, "notes": ["The hull is built from a list of measured and predicted phases of these elements, in the same method. Most of those were relaxed by a learned potential and then loosely by DFT, which in a few left the potential's cell as it was.", "The formation energy leaves out zero-point energy, which matters with so much hydrogen.", "The cohesive energy is relative to free atoms, and not to free molecules.", "An organic compound can lie far above the hull and still keep, since its bonds change only over high barriers.", "The groups are judged by their atoms' distances, and leave out bonds to metals.", "A label such as C1 counts that element's sites, in the structure's order.", "The formation energy is relative to graphite, H₂ molecules, O₂ molecules and N₂ molecules.", "Our list of phases has no other structure of this formula, so none was compared.", "In a crystal of molecules, the gap in r²SCAN+rVV10 was typically 35 to 45% narrower than by G₀W₀ in our tests."], "values": {"formation_energy_eV_per_atom": -0.058, "energy_above_hull_meV_per_atom": 156, "cohesive_energy_eV_per_atom": 5.29, "band_gap_eV": 2.96, "gap_is_direct": false, "least_direct_gap_eV": 3.14, "density_g_per_cm3": 1.39, "volume_Å3_per_atom": 8.93, "magnetic_order": "none", "covalent_groups_of_non_metals_per_formula_unit": {"C21H17NO": 1}, "dimensions_of_bonding": 0, "is_polar": true, "nearest_neighbours_Å": {"C–H": 1.08, "C–O": 1.23, "C–N": 1.37, "C–C": 1.38}, "neighbours": {"C1, C2, C3, C4, C5, C6, C7, C8, C9, C11, C13, C15 and C17": "1 H at 1.08 to 1.09 Å and 2 C at 1.38 to 1.41 Å (C–C–C 118 to 122°)", "C10, C12, C14, C16 and C19": "3 C at 1.38 to 1.51 Å", "C18 and C21": "2 H at 1.09 to 1.10 Å (107 to 108° apart), 1 N at 1.45 Å and 1 C at 1.50 to 1.51 Å (N–C–C 103 to 112°)", "C20": "1 O at 1.23 Å, 1 N at 1.37 Å and 1 C at 1.48 Å", "H1, H2, H3, H4, H5, H6, H7, H8, H9, H10, H11, H12, H13, H14, H15, H16 and H17": "1 C at 1.08 to 1.10 Å", "O": "1 C at 1.23 Å", "N": "3 C (1 at 1.37 and 2 at 1.45 Å)"}, "lowest_mixture_of_other_formulas": [{"formula": "C", "share_of_atoms": 0.45}, {"formula": "CH4", "space_group": "I-43m", "share_of_atoms": 0.375, "formation_energy_eV_per_atom": -0.258, "structure_is_from": "the Materials Project"}, {"formula": "NH3·H2O", "space_group": "Pbca", "share_of_atoms": 0.175, "formation_energy_eV_per_atom": -0.675}], "energy_above_that_mixture_meV_per_atom": 156}, "structure": {"cell": {"a": 8.22, "b": 5.59, "c": 15.56, "beta": 88.84}, "sites": [["C", "2a", 0.0055, 0, 0.0764], ["C", "2a", 0.0259, 0.8847, 0.8559], ["C", "2a", 0.0798, 0.1305, 0.3492], ["C", "2a", 0.0942, 0.6729, 0.8856], ["C", "2a", 0.1315, 0.163, 0.4327], ["C", "2a", 0.1253, 0.9272, 0.303], ["C", "2a", 0.1408, 0.421, 0.1368], ["C", "2a", 0.1728, 0.0373, 0.0692], ["C", "2a", 0.2298, 0.2305, 0.6095], ["C", "2a", 0.2307, 0.9937, 0.4731], ["C", "2a", 0.2236, 0.7581, 0.3418], ["C", "2a", 0.2417, 0.2477, 0.0996], ["C", "2a", 0.2703, 0.2678, 0.6944], ["C", "2a", 0.2819, 0.0272, 0.5632], ["C", "2a", 0.2759, 0.7907, 0.4253], ["C", "2a", 0.3664, 0.099, 0.7342], ["C", "2a", 0.3786, 0.8575, 0.6054], ["C", "2a", 0.4225, 0.2904, 0.092], ["C", "2a", 0.4187, 0.8952, 0.6903], ["C", "2a", 0.4258, 0.092, 0.8232], ["C", "2a", 0.4836, 0.2454, 0.2499], ["H", "2a", 0.0032, 0.2649, 0.3201], ["H", "2a", 0.0474, 0.336, 0.9475], ["H", "2a", 0.1023, 1.0232, 0.8279], ["H", "2a", 0.0923, 0.3234, 0.466], ["H", "2a", 0.0848, 0.9032, 0.2378], ["H", "2a", 0.1532, 0.3621, 0.5795], ["H", "2a", 0.194, 0.5868, 0.1592], ["H", "2a", 0.2242, 0.6412, 0.8801], ["H", "2a", 0.2252, 0.4233, 0.729], ["H", "2a", 0.2505, 0.902, 0.0396], ["H", "2a", 0.2596, 0.598, 0.307], ["H", "2a", 0.3527, 0.6543, 0.4529], ["H", "2a", 0.3578, 0.2208, 0.2729], ["H", "2a", 0.4214, 0.6974, 0.5728], ["H", "2a", 0.4503, 0.4215, 0.0418], ["H", "2a", 0.4842, 0.1229, 0.0751], ["H", "2a", 0.4657, 0.5667, 0.761], ["O", "2a", 0.404, 0.2406, 0.8806], ["N", "2a", 0.4894, 0.3828, 0.1706]], "relaxed_in": "r²SCAN+rVV10", "before_relaxation": {"source": "a measured one from the Crystallography Open Database", "space_group": "P2_1", "cell": {"a": 8.399, "b": 5.745, "c": 15.965, "beta": 90.77}, "sites": [["C", "2a", 0.0093, 0, 0.0777], ["C", "2a", 0.0244, 0.8729, 0.8554], ["C", "2a", 0.0853, 0.126, 0.3539], ["C", "2a", 0.0893, 0.6644, 0.8849], ["C", "2a", 0.1331, 0.1551, 0.4374], ["C", "2a", 0.1357, 0.9354, 0.3092], ["C", "2a", 0.1382, 0.4161, 0.1374], ["C", "2a", 0.1724, 0.0433, 0.0707], ["C", "2a", 0.2282, 0.2226, 0.613], ["C", "2a", 0.2322, 0.9937, 0.4783], ["C", "2a", 0.2334, 0.7723, 0.3482], ["C", "2a", 0.238, 0.2519, 0.1002], ["C", "2a", 0.2697, 0.2589, 0.6967], ["C", "2a", 0.2805, 0.0249, 0.5685], ["C", "2a", 0.2821, 0.8017, 0.4317], ["C", "2a", 0.3652, 0.0951, 0.7368], ["C", "2a", 0.3761, 0.8607, 0.6109], ["C", "2a", 0.4143, 0.3022, 0.0909], ["C", "2a", 0.4166, 0.8974, 0.6948], ["C", "2a", 0.4284, 0.0913, 0.8248], ["C", "2a", 0.484, 0.251, 0.2457], ["H", "2a", 0.0192, 0.2357, 0.3285], ["H", "2a", 0.0336, 0.3614, 0.9425], ["H", "2a", 0.0898, 0.9834, 0.8309], ["H", "2a", 0.0982, 0.285, 0.4667], ["H", "2a", 0.1046, 0.9162, 0.2534], ["H", "2a", 0.1642, 0.3315, 0.5856], ["H", "2a", 0.1807, 0.5551, 0.1575], ["H", "2a", 0.1976, 0.6352, 0.8797], ["H", "2a", 0.2342, 0.3899, 0.7251], ["H", "2a", 0.2378, 0.9325, 0.0462], ["H", "2a", 0.2669, 0.6422, 0.3186], ["H", "2a", 0.3487, 0.6917, 0.4567], ["H", "2a", 0.3762, 0.2326, 0.2658], ["H", "2a", 0.412, 0.7287, 0.5831], ["H", "2a", 0.4283, 0.4169, 0.047], ["H", "2a", 0.4683, 0.1608, 0.074], ["H", "2a", 0.469, 0.5985, 0.7623], ["O", "2a", 0.4096, 0.2373, 0.8797], ["N", "2a", 0.4869, 0.3884, 0.1684]]}}, "measured": ["Measured at 173 K: a = 8.399 Å, b = 5.745 Å, c = 15.965 Å and β = 90.77° (Yamamoto et al., Organic & biomolecular chemistry, 2004; COD 7151619). The relaxed volume is 7.2% smaller. In the measured cell, the relaxed fractional coordinates put every atom but H within 0.16 Å of its measured place, and every H within 0.32 Å. A measured place of H is often rough, above all where it was found with X-rays, which hardly see H and put it too near the atom that it is bonded to."], "notes_on_the_results": {"notes": ["DFT reaches this structure both by itself and after a learned potential has taken the relaxation's first steps. No distortion of lower symmetry was looked for, except any that an order of spins or orbitals brings, so the crystal may be unstable against one.", "Its volume ends 7% smaller than in the measured structure from which it began. The calculation leaves out thermal and zero-point expansion.", "The strongest bonds, judged by their lengths, form separate C₂₁H₁₇ON groups, and the shortest contact between those is H–H at 2.20 Å. Between atoms other than H it is C–O at 3.31 Å.", "No moments survive from a start with parallel spins.", "The band gap is indirect, from the zone-boundary point k = (0.5, 0, 0.5) to a point near k = (0, 0.42, 0.17). The least direct gap lies at the zone-boundary point k = (0.5, 0, 0.5). Here k is in the reciprocal axes of the conventional cell."]}, "run_times": {"relaxation_and_ground_state": ["The learned potential PET-MAD, first guess at the structure, which DFT may not use (80 atoms): 53 s on 4 vCPUs (AMD EPYC).", "r²SCAN+rVV10 single point, 2 runs (80 atoms, 12 k-points, spin-polarised): 22 s each on 16 vCPUs (AMD EPYC).", "r²SCAN+rVV10 relaxation, 3 runs (80 atoms): from 32 s (8 k-points, 12 steps) to 37 s (60 k-points, 2 steps) on 16 vCPUs (AMD EPYC), summing to 1.7 min.", "r²SCAN+rVV10 single point with band energies, 3 runs (80 atoms, 12 k-points): from 14 s (bands at 11 k-points) to 55 s (bands at 46 k-points) on 16 vCPUs, summing to 1.9 min.", "Together these used 73 vCPU-minutes."]}}